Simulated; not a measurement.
{"formula": "Cs2MnSnCl6", "space_group": "Fm-3m", "property": "Bader charges", "method": {"name": "r²SCAN+U+rVV10 (U = 1.7 eV on Mn), with Bader's analysis of the density", "program": "our DFT code", "known_error": "In our tests on over 100 crystals, our DFT code's and VASP's mean charges of an element differed by 0.01 e in the median, and by about 0.3 e at most, in perchlorates, where our DFT code's match a calculation with all the electrons."}, "notes": ["A Bader charge is not an oxidation state: in a salt it's usually smaller, and in an alloy it also counts how the atoms share the space.", "Our own script averages the atoms' charges, and gives any maximum of the density on a bond between two like atoms of a non-metal or metalloid to those atoms.", "The values leave out spin–orbit coupling.", "The remaining notes are on the crystal's structure and ground state.", "In our tests on five chlorides and bromides, the gap in r²SCAN with a U was up to 1.5 eV too narrow.", "r²SCAN+U+rVV10 can choose the wrong magnetic order, or give one to a crystal that really has none."], "structure": {"cell": {"a": 10.604}, "sites": [["Cs", "8c", 0.25, 0.25, 0.25], ["Mn", "4a", 0, 0, 0], ["Sn", "4b", 0.5, 0.5, 0.5], ["Cl", "24e", 0.2379, 0, 0]], "relaxed_in": "r²SCAN+U+rVV10 (U = 1.7 eV on Mn)", "starting_structure": "a calculated one from the Open Quantum Materials Database"}, "values": {"mean_charges_e": {"Cs": 0.88, "Mn": 1.45, "Sn": 1.36, "Cl": -0.76}, "mean_basin_volumes_Å3": {"Cs": 38.3, "Mn": 11.1, "Sn": 20.8, "Cl": 31.6}}, "ground_state": {"method": "r²SCAN+U+rVV10", "program": "our DFT code", "energy_above_hull_meV_per_atom": 15, "magnetic_order": "antiferromagnetic"}, "run_times": {"this_property": ["Our DFT code, r²SCAN+U+rVV10 single point with Bader charges (20 atoms, 64 k-points, spin-polarised): 34 s on 16 vCPUs (Intel Xeon)."]}}